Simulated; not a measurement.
{"material": "amorphous Al₅₅B₄₅ oxynitride with 21% N", "family": "silicate glasses and oxynitrides", "design": {"base": "B", "second": "Al", "second_percent": 55, "third": null, "third_percent": 0, "fourth": null, "fourth_percent": 0, "nitrogen": 21}, "nominal_atomic_percent": {"Al": 23.33, "B": 19.09, "N": 12.09, "O": 45.49}, "method": "One cell of this glass, which learned potentials quenched from the melt and DFT then relaxed. One cell's values scatter about the glass's. Springs kept the hot anions from pairing. So fast a quench leaves more disorder than a real glass has, and the composition may really crystallise or unmix. VASP then calculated the cells in r²SCAN+rVV10 at one k-point, without spin. A cell counts as relaxed if no force is over 0.15 eV/Å. A learned potential proposes how the ions follow a strain or a field, and directions in which it slides are pinned. That can leave one cell's modulus a fifth too high. The moduli are Voigt's averages, an upper bound. Neighbours are counted within 1.32 times the cation's usual distance to its three nearest anions, and their means are over the cations. The mean bond length averages each kind of bond's median. The formation energy is from the elements' crystals and molecules, whose runs had their own cutoff and k-meshes, with no correction. The electrons' responses are plain r²SCAN's. The spectrum is of independent electrons on a finer mesh, with the empty bands raised by HSE06's shift. Tauc's line is fitted where α is 30,000 to 200,000 per cm, and no gap is given where it ends well below the cells' lowest transitions. The index is at 633 nm, from ε∞ in a finite field, with that spectrum's dispersion.", "check_against_measurements": {"summary": "Against measurements on dense films and bulk glasses of oxides and oxynitrides, this method's mean error, and its root-mean-square error in a change, were: density 1% low and 5% (45 cases); Young's modulus 18% low and 21% (29 cases); index 1% high and 3% (34 cases); dielectric constant κ 3% low and 37% (76 cases); Tauc gap 13% low and 23% (31 cases, and 1 with no value). Over amorphous materials of all sorts, they were 1% high and 2% for 50 bond lengths, and 1% high and 13% for 53 coordination numbers. No formation energy or thermal conductivity was compared.", "properties": {"density": {"bar": "met", "least_change_taken_as_resolved": "12%"}, "Young's modulus": {"bar": "missed, with an error in a change of 21% (23% among films), against a bar of 11% and 64% for predicting no change", "least_change_taken_as_resolved": "26%"}, "refractive index": {"bar": "missed, with an error in a change of 4.1% among films, against a bar of 3.5% and 19% for predicting no change", "least_change_taken_as_resolved": "7%"}, "dielectric constant κ": {"bar": "missed, with an error in a change of 37% (45% among films), against a bar of 15% and 90% for predicting no change", "least_change_taken_as_resolved": "57%"}, "Tauc gap": {"bar": "missed, with an error in a change of 23%, against a bar of 9% and 39% for predicting no change", "least_change_taken_as_resolved": "26%"}, "mean bond length": {"bar": "missed, with an error in a change of 2.7% among films, against a bar of 2% and 22% for predicting no change", "least_change_taken_as_resolved": "4%"}, "mean coordination number": {"bar": "missed, with an error in a change of 13% (15% among films), against a bar of 10% and 69% for predicting no change", "least_change_taken_as_resolved": "17%"}}}, "atoms_in_the_cell": {"Al": 23, "B": 19, "N": 12, "O": 45}, "density_g_per_cm3": 2.532, "youngs_modulus_gpa": 104.55, "mean_coordination": 3.786, "mean_bond_length_angstrom": 1.669, "formation_energy_ev_per_atom": -2.493, "static_dielectric_constant": 6.623, "refractive_index": 1.657, "tauc_gap_ev": 5.303, "bulk_modulus_gpa": 86.974, "shear_modulus_gpa": 40.222, "electronic_dielectric_constant": 2.698, "hse06_gap_between_levels_at_gamma_ev": 4.844, "failures": [], "structure_from_the_learned_potential": {"cubic_cell_side_angstrom": 10.398, "positions_angstrom": {"Al": [[8.663, 9.735, 5.883], [8.859, 7.528, 8.264], [5.695, 3.187, 9.824], [8.753, 4.069, 4.236], [10.197, 7.284, 4.896], [3.634, 5.728, 7.057], [5.576, 5.651, 2.903], [2.433, 6.834, 4.499], [3.113, 10.094, 3.761], [0.193, 9.896, 7.816], [7.725, 6.542, 0.66], [9.776, 2.225, 6.254], [7.952, 7.381, 3.625], [0.233, 3.092, 1.824], [5.571, 10.09, 6.068], [0.598, 5.346, 3.177], [0.887, 6.428, 7.688], [0.771, 7.581, 0.034], [5.605, 6.95, 5.745], [3.461, 9.094, 0.864], [3.536, 0.608, 8.39], [2.355, 3.354, 7.098], [3.431, 3.952, 4.555]], "B": [[9.043, 1.509, 8.869], [7.222, 1.624, 4.95], [4.172, 7.781, 2.79], [6.075, 3.414, 3.694], [4.66, 1.534, 4.506], [8.78, 8.663, 1.229], [6.458, 4.931, 7.53], [2.638, 8.552, 7.881], [7.691, 0.219, 0.158], [2.893, 3.265, 9.622], [1.648, 0.628, 1.572], [7.359, 4.501, 1.69], [8.083, 2.471, 0.383], [6.257, 8.917, 1.464], [10.11, 0.082, 0.051], [1.203, 4.85, 0.124], [5.303, 0.291, 10.212], [2.146, 1.543, 5.067], [8.896, 5.036, 6.712]], "N": [[7.848, 1.454, 9.778], [2.169, 9.791, 7.86], [5.983, 2.181, 4.418], [6.395, 10.076, 0.533], [7.207, 4.084, 3.165], [8.888, 8.49, 4.65], [10.171, 0.665, 9.169], [3.367, 2.128, 4.501], [4.93, 8.594, 1.889], [7.508, 8.135, 1.826], [9.516, 6.135, 7.288], [8.875, 9.956, 0.627]], "O": [[7.185, 0.408, 5.618], [4.033, 6.448, 2.791], [6.355, 4.079, 8.53], [4.872, 4.139, 3.531], [2.831, 10.388, 2.011], [1.436, 1.878, 1.93], [0.277, 8.03, 8.725], [4.113, 9.99, 9.886], [4.698, 0.624, 7.159], [5.462, 5.874, 7.233], [7.735, 7.105, 9.465], [6.994, 3.293, 0.741], [4.024, 3.764, 10.1], [6.386, 6.671, 4.156], [8.828, 9.098, 7.512], [2.833, 2.326, 8.514], [1.806, 0.294, 4.726], [0.948, 7.058, 3.485], [2.018, 5.022, 7.566], [3.292, 8.358, 3.733], [4.692, 0.124, 4.505], [8.55, 5.143, 1.333], [10.013, 0.435, 6.289], [1.236, 7.178, 5.969], [10.256, 3.696, 3.403], [0.878, 10.232, 0.776], [3.777, 4.025, 6.298], [9.17, 5.93, 4.006], [5.988, 8.485, 6.293], [8.419, 2.266, 4.886], [7.493, 4.937, 6.608], [1.373, 2.363, 5.975], [1.63, 3.666, 9.96], [9.053, 2.381, 7.843], [0.959, 4.754, 1.48], [3.007, 7.326, 7.959], [2.342, 7.902, 0.55], [2.117, 5.01, 4.169], [9.752, 7.719, 1.083], [9.269, 2.582, 0.964], [3.884, 6.562, 5.506], [9.584, 4.09, 5.927], [6.286, 5.536, 1.308], [0.885, 5.915, 9.78], [5.19, 1.517, 9.694]]}}, "structure_relaxed_by_dft": {"cubic_cell_side_angstrom": 10.398, "positions_angstrom": {"Al": [[8.682, 9.736, 5.859], [8.854, 7.525, 8.288], [5.697, 3.22, 9.82], [8.751, 4.081, 4.252], [10.241, 7.347, 4.798], [3.618, 5.719, 7.066], [5.554, 5.645, 2.895], [2.459, 6.813, 4.461], [3.129, 10.097, 3.768], [0.191, 9.878, 7.813], [7.684, 6.554, 0.662], [9.779, 2.238, 6.259], [7.949, 7.387, 3.62], [0.224, 3.08, 1.834], [5.597, 10.069, 6.082], [0.592, 5.334, 3.175], [0.884, 6.415, 7.688], [0.773, 7.572, 0.037], [5.61, 6.919, 5.745], [3.456, 9.101, 0.859], [3.531, 0.601, 8.385], [2.343, 3.341, 7.088], [3.428, 3.943, 4.557]], "B": [[9.065, 1.501, 8.876], [7.224, 1.623, 4.97], [4.166, 7.778, 2.794], [6.079, 3.412, 3.705], [4.663, 1.533, 4.523], [8.782, 8.672, 1.242], [6.459, 4.929, 7.519], [2.614, 8.541, 7.855], [7.688, 0.226, 0.171], [2.899, 3.274, 9.602], [1.658, 0.632, 1.59], [7.357, 4.497, 1.693], [8.083, 2.484, 0.366], [6.247, 8.911, 1.459], [10.112, 0.083, 0.072], [1.2, 4.837, 0.126], [5.297, 0.32, 10.232], [2.136, 1.539, 5.041], [8.894, 5.037, 6.739]], "N": [[7.855, 1.455, 9.768], [2.173, 9.79, 7.832], [5.985, 2.184, 4.443], [6.387, 10.088, 0.543], [7.21, 4.075, 3.164], [8.917, 8.533, 4.582], [10.177, 0.637, 9.177], [3.367, 2.119, 4.495], [4.924, 8.583, 1.886], [7.506, 8.142, 1.833], [9.505, 6.083, 7.394], [8.872, 9.972, 0.654]], "O": [[7.195, 0.402, 5.632], [4.004, 6.443, 2.804], [6.397, 4.072, 8.521], [4.87, 4.136, 3.541], [2.847, 10.39, 2.021], [1.439, 1.882, 1.955], [0.278, 8.036, 8.739], [4.094, 10.018, 9.896], [4.73, 0.597, 7.186], [5.443, 5.865, 7.249], [7.7, 7.164, 9.483], [6.992, 3.306, 0.741], [4.029, 3.807, 10.054], [6.382, 6.659, 4.14], [8.852, 9.061, 7.469], [2.836, 2.32, 8.501], [1.794, 0.287, 4.703], [0.988, 7.052, 3.429], [2.0, 5.005, 7.561], [3.293, 8.364, 3.746], [4.703, 0.113, 4.531], [8.537, 5.168, 1.328], [10.011, 0.448, 6.301], [1.207, 7.157, 5.941], [10.24, 3.691, 3.404], [0.884, 10.244, 0.793], [3.774, 4.016, 6.298], [9.191, 5.949, 4.004], [6.021, 8.458, 6.264], [8.419, 2.273, 4.898], [7.474, 4.974, 6.57], [1.366, 2.368, 5.952], [1.639, 3.653, 9.968], [9.114, 2.408, 7.872], [0.951, 4.735, 1.482], [2.953, 7.298, 7.949], [2.346, 7.9, 0.551], [2.11, 4.993, 4.163], [9.755, 7.727, 1.075], [9.27, 2.601, 0.947], [3.884, 6.546, 5.508], [9.576, 4.1, 5.931], [6.262, 5.542, 1.305], [0.9, 5.911, 9.788], [5.186, 1.556, 9.747]]}}, "run_times": ["melt and quench on the learned potential PET-MAD-S 1.6 (with VASP's single points, to correct its pressure), 6 runs (99 atoms): 3,147 to 8,030 s each on 4 vCPUs (AMD EPYC, Intel Xeon).", "r²SCAN+rVV10 relaxation in VASP, 6 runs (99 atoms): 246 to 1,163 s each on 16 vCPUs (AMD EPYC).", "r²SCAN response to a field in VASP, 4 runs (99 atoms): 696 to 926 s each on 16 vCPUs (AMD EPYC).", "r²SCAN+rVV10 force constants in VASP, 4 runs (99 atoms): 444 to 680 s each on 16 vCPUs (AMD EPYC).", "r²SCAN+rVV10 elastic constants in VASP, 5 runs (99 atoms): 551 to 882 s each on 16 vCPUs (AMD EPYC, Intel Xeon).", "HSE06 levels in VASP, 4 runs (99 atoms): 90 to 156 s each on 16 vCPUs (AMD EPYC).", "r²SCAN optical spectrum in VASP, 4 runs (99 atoms): 319 to 398 s each on 16 vCPUs (AMD EPYC).", "r²SCAN+rVV10 elastic constants in VASP, with no result: 574 s on 16 vCPUs (AMD EPYC).", "r²SCAN response to a field in VASP (again, by damped steps, as the Born charges had missed their sum rule) (99 atoms): 897 s on 16 vCPUs (AMD EPYC)."]}